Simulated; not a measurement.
{"formula": "BaMgRhAl2", "space_group": "P4/mmm", "property": "plasma frequency and Fermi velocity", "method": {"name": "r²SCAN", "program": "The DFT code and BoltzTraP2 26.3.1", "known_error": "In our tests on 28 metals, its plasma frequencies missed the measured ones by 13% in the median and were mostly too high, most of all in the magnets Fe and FeSn, at 1.7 and 2.6 times the measured."}, "notes": ["BoltzTraP2 interpolated the bands from 1045 irreducible k-points. The sums over the Fermi surface are at 300 K, without spin–orbit coupling. The plasma frequency is Drude's, unscreened. All electrons are taken to have one mean free path λ, which isn't calculated. Correlations that make electrons heavier are left out.", "These are the figures of the magnetic order that is given, and can change much with that order."], "caution": "The crystal's structure or ground state is in some doubt; see the notes after the results.", "structure": {"cell": {"a": 4.827, "c": 5.061}, "sites": [["Ba", "1a", 0, 0, 0], ["Mg", "1c", 0.5, 0.5, 0], ["Rh", "1d", 0.5, 0.5, 0.5], ["Al", "2e", 0, 0.5, 0.5]], "relaxed_in": "r²SCAN", "starting_structure": "a calculated one from the Alexandria database"}, "values": {"plasma_frequency_eV": 2.6, "rms_fermi_velocity_1e5_m_per_s": 4.18, "resistivity_times_mean_free_path_1e-16_ohm_m2": 33.5, "lowest_plasma_frequency_eV": 2.34, "highest_plasma_frequency_eV": 2.72, "resistivity_times_mean_free_path_along_best_axis_1e-16_ohm_m2": 30.7, "resistivity_times_mean_free_path_along_worst_axis_1e-16_ohm_m2": 40.8, "spin_polarisation_of_current_percent": 31}, "ground_state": {"method": "r²SCAN", "program": "dft", "energy_above_hull_meV_per_atom": 84, "magnetic_order": "ferromagnetic", "kind_of_order_is_decided_in_this_method": false}, "notes_on_the_results": {"notes": ["The plasma frequency is 2.72 eV in the ab plane and 2.34 along c, with a root mean square of 2.60.", "The resistivity times λ is 30.7 × 10⁻¹⁶ Ω m² in the ab plane and 40.8 along c, with a harmonic mean of 33.5.", "The mean plasma frequency is 2.10 eV for the majority spin and 1.53 eV for the minority spin, which add in squares. In these sums the two spins have 0.13 and 0.22 states per eV and atom, with root-mean-square velocities of 5.61 and 3.08 × 10⁵ m/s. With one relaxation time, the current's spin polarisation is 31%, in favour of the majority spin.", "The remaining notes are on the crystal's structure and ground state.", "DFT often gives a metal weak moments that the real one lacks, so this one's may not be real."]}, "run_times": {"this_property": ["r²SCAN single point with band energies (5 atoms, 700 k-points, bands at 70 k-points, spin-polarised): 30 s on 4 vCPUs (Intel Xeon).", "r²SCAN single point with band energies, 6 runs (5 atoms, 700 k-points, spin-polarised): from 8 s to 14 s (both of those: bands at 320 k-points) on 16 vCPUs, summing to 67 s.", "BoltzTraP2, band interpolation and Boltzmann transport, 4 runs (5 atoms, 6 bands): from 5 s (70 irreducible k-points) to 12 s (1,045 irreducible k-points) on 4 vCPUs (AMD EPYC), summing to 30 s.", "Together these used 22 vCPU-minutes."]}}